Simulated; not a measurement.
{"layers_of": "N(CH3)2", "formula": "C2H6N", "series": "Only the coverage changes.", "face": "β-Mo₂N(001)", "about": "Part of a network of reactions for the thermal atomic layer deposition of Mo2N on itself. The slab was cut from the crystal at rev-vdW-DF2's lattice (a = 4.244, c = 7.987 Å), and is 10.3 Å thick, with its lowest 67% of atoms held and Mo and N outermost. In rev-vdW-DF2 it had the lowest surface energy of 12 endings with the film's own formula, of 8 low-index faces that aren't polar, each in its smallest cell. In rev-vdW-DF2's tests of this slab with Cl, CO and an adatom, a finer k-mesh than the energies' moved an energy of adsorption by up to 0.03 eV (1.3%), a wider cell (where the site was the same) by 0.01 eV (0.4%), and more held layers by 0.01 eV (0.6%), where the percentages are of those energies' mean size. In rev-vdW-DF2 3.5% of the bulk crystal's phonon modes are imaginary, down to 125i cm⁻¹, so it may distort, though this slab didn't. By that functional's static energies this ending would take up more N wherever the film is stable, so a lone fragment here binds to a face that would probably be partly covered. Vibrations are taken on a rigid slab, so by the reduced mass the stretch of a bond to one of its N, other than H's, can be a quarter or more too low. The film is taken to be this form of the crystal, though it may grow in another, or be amorphous.", "method": "Plane-wave PAW DFT in our DFT code. rev-vdW-DF2 made the structures and vibrations, from starts that learned potentials proposed, and r²SCAN+rVV10, optB88-vdW and RPBE are single points on those structures. optB88-vdW is close kin to rev-vdW-DF2, so their agreement shows little. RPBE has no dispersion, so it binds large fragments too weakly, to the slab and to each other. A star marks what is adsorbed. Energies are electronic, with no zero-point energy unless they say so. PET-MAD ran with D3 dispersion. The slab is Mo72N36, with its lowest 72 atoms held, in a cell of 1.08 nm² by 27.5 Å, with a dipole correction. Its k-mesh is 2×2 shifted for structures and 3×3 shifted for energies, which are extrapolated from a Gaussian smearing of 0.2 eV. Each energy had a search for lower electronic states. rev-vdW-DF2's also tested for a magnet, and the other methods have spin only where it found one. Each layer is the lowest that was found with every copy whole and touching the slab, and with no atom of the slab over about 1.8 Å from its site. It has to repeat with the cell, so an order that doesn't fit is missed. Copies may not come within bonding distance, of about 1.25 single bonds, except by metal, Si or B atoms, or as bare P. Nothing here tests a layer against breaking up, or against a compound of the film.", "known_errors": ["Against 9 binding energies of H, O and small molecules on Ru, Rh and Ir, derived from measurements, the mean absolute error was 0.33 eV (29% of the mean size) in rev-vdW-DF2, 0.49 (43%) in r²SCAN+rVV10, 0.33 (29%) in optB88-vdW and 0.29 (25%) in RPBE. In rev-vdW-DF2, all of them were too strong. RPBE's error is mostly that of NH₃ and two alkanes, which it binds too weakly or not at all. In rev-vdW-DF2, 7 differences between them of over 0.2 eV (0.61 on average) were 25% off, and 100% had the right sign. So rev-vdW-DF2 missed our pass mark (0.2 eV and 25%, with differences under 50% off and 85% right in sign). Trends between faces are barely tested. No measured case had a halogen, a precursor or a large ligand, or was on Mo or a compound.", "Against the 7 densest layers seen in vacuum on Ru and Rh, the mean absolute error was 0.10 of a layer (17% of the mean size) in rev-vdW-DF2, 0.14 (23%) in r²SCAN+rVV10, 0.10 (17%) in optB88-vdW and 0.08 (14%) in RPBE. Ours end where one more molecule binds by under 30 kT, partly at assumed temperatures, and Cl's and Br's were 56% and 31% too dense in rev-vdW-DF2, though slow sticking may limit the measured ones. Against 2 measured falls of binding with coverage on Ru, the mean absolute error was 0.18 eV (41% of the mean size) in rev-vdW-DF2, 0.15 (34%) in r²SCAN+rVV10, 0.18 (40%) in optB88-vdW and 0.07 (16%) in RPBE. So rev-vdW-DF2 met our pass mark (20% in the layers, and 0.2 eV and 50% in the falls). No measured case was of a large ligand, or on Mo or a compound.", "For 42 random fragments and faces, a search twice as long from another seed differed by 0.010 eV a copy on average over 216 counts (4% of their mean change with coverage), and 0.24 at worst, where no atom of the slab had moved by over 0.8 Å. Where one had, it was 0.037 eV a copy on average over 69 counts (11% of their mean change with coverage), and 0.23 at worst.", "In 54 random cases with no spin in the narrower cells, VASP's r²SCAN+rVV10 gave the changes in a copy's mean energy with coverage within 0.011 eV of this program's on average (2.4% of their mean size), and 0.05 eV at worst."], "search": "At each count the learned potential PET-MAD began 48 to 96 relaxations, of ordered and random arrangements and of changes to the lowest. Another learned potential also ranked the lowest, with short anneals. DFT relaxed up to 5 of each count, and a lower one may exist.", "reaction": "2 CH4(g) + NH3(g) → N(CH3)2* + 2.5 H2(g)", "how_to_read": "A further copy's energy is the mean for those added since the row before. Structures have z from the clean slab's highest atom, and leave out H. Distances between copies leave out H.", "clean_face_in_rev-vdW-DF2": {"sides_Å": [[12.0, 0.0], [-3.0, 9.0]], "repeats_of_its_smallest_cell": 6, "work_function_eV": 4.15, "highest_atoms_Å": "Mo 4.51 4.50 -2.17; Mo 7.51 1.50 -2.17; Mo -1.49 4.50 -2.17; Mo 1.51 1.50 -2.17; Mo 1.51 7.50 -2.16; Mo 7.51 7.50 -2.17; N 6.01 6.00 -2.27; N 9.01 3.00 -2.27; N 0.01 6.00 -2.27; N 3.01 3.00 -2.27; N 6.01 0.00 -2.26; N 0.01 0.00 -2.27; Mo 7.51 4.50 -2.06; Mo 10.51 1.50 -2.06; Mo 1.51 4.50 -2.06; Mo 4.51 1.50 -2.06; Mo 4.51 7.50 -2.06; Mo -1.49 7.50 -2.06; Mo 6.01 3.00 -0.35; Mo 9.01 0.00 -0.34; Mo 0.01 3.00 -0.35; Mo 3.01 0.00 -0.35; Mo 3.01 6.00 -0.34; Mo 9.01 6.00 -0.34; N 4.51 4.50 0.00; N 7.51 1.50 0.00; N -1.49 4.50 0.00; N 1.51 1.50 0.00; N 1.51 7.50 0.00; N 7.51 7.50 0.00; Mo 6.01 6.00 -0.27; Mo 9.01 3.00 -0.27; Mo 0.01 6.00 -0.27; Mo 3.01 3.00 -0.27; Mo 6.01 0.00 -0.27; Mo 0.01 0.00 -0.27"}, "layers": [{"copies": 1, "per_nm²": 0.9, "each_further_copy_eV": {"rev-vdW-DF2": 0.8, "r²SCAN+rVV10": 0.91, "optB88-vdW": 0.71, "RPBE": 2.11, "range": "1.40 eV, 124% of their mean size (0.20 eV without RPBE)", "signs": "agree"}, "in_rev-vdW-DF2": {"copies_by_their_bonds": {"N to 2 Mo": 1}, "bonds_to_the_slab_Å": {"N–Mo": "2.25 to 2.27"}, "mean_bader_charge_e": -0.51, "work_function_eV": 3.82, "largest_move_of_a_slab_atom_Å": 0.21, "structure_Å": "C 4.40 7.60 2.27; N 5.66 7.54 1.53; C 6.72 7.55 2.56"}}, {"copies": 2, "per_nm²": 1.9, "each_further_copy_eV": {"rev-vdW-DF2": 0.81, "r²SCAN+rVV10": 0.92, "optB88-vdW": 0.72, "RPBE": 2.22, "range": "1.50 eV, 128% of their mean size (0.20 eV without RPBE)", "signs": "agree"}, "mean_of_all_copies_eV": {"rev-vdW-DF2": 0.8, "r²SCAN+rVV10": 0.91, "optB88-vdW": 0.72, "RPBE": 2.17}, "in_rev-vdW-DF2": {"copies_by_their_bonds": {"N to 2 Mo": 2}, "bonds_to_the_slab_Å": {"N–Mo": "2.22 to 2.32"}, "to_the_nearest_other_copy_Å": "3.61", "mean_bader_charge_e": -0.51, "work_function_eV": 3.6, "largest_move_of_a_slab_atom_Å": 0.22, "structure_Å": "C 4.65 7.04 2.23; N 3.38 7.30 1.54; C 2.35 7.28 2.60; C 10.62 1.52 2.28; N 9.36 1.52 1.53; C 8.30 1.57 2.56"}}, {"copies": 3, "per_nm²": 2.8, "each_further_copy_eV": {"rev-vdW-DF2": 0.88, "r²SCAN+rVV10": 0.98, "optB88-vdW": 0.76, "RPBE": 2.34, "range": "1.58 eV, 127% of their mean size (0.22 eV without RPBE)", "signs": "agree"}, "mean_of_all_copies_eV": {"rev-vdW-DF2": 0.83, "r²SCAN+rVV10": 0.94, "optB88-vdW": 0.73, "RPBE": 2.23}, "in_rev-vdW-DF2": {"copies_by_their_bonds": {"N to 2 Mo": 3}, "bonds_to_the_slab_Å": {"N–Mo": "2.21 to 2.35"}, "to_the_nearest_other_copy_Å": "3.57 to 3.70", "mean_bader_charge_e": -0.52, "work_function_eV": 3.38, "largest_move_of_a_slab_atom_Å": 0.29, "structure_Å": "C -1.64 7.41 2.24; N -0.37 7.48 1.52; C 0.67 7.52 2.57; C 4.35 2.00 2.25; N 5.62 1.74 1.57; C 6.65 1.81 2.62; C 4.34 7.17 2.25; N 5.60 7.40 1.55; C 6.63 7.51 2.60"}}, {"copies": 4, "per_nm²": 3.7, "each_further_copy_eV": {"rev-vdW-DF2": 0.82, "r²SCAN+rVV10": 0.91, "optB88-vdW": 0.7, "RPBE": 2.39, "range": "1.69 eV, 140% of their mean size (0.21 eV without RPBE)", "signs": "agree"}, "mean_of_all_copies_eV": {"rev-vdW-DF2": 0.83, "r²SCAN+rVV10": 0.93, "optB88-vdW": 0.72, "RPBE": 2.27}, "in_rev-vdW-DF2": {"copies_by_their_bonds": {"N to 2 Mo": 4}, "bonds_to_the_slab_Å": {"N–Mo": "2.20 to 2.37"}, "to_the_nearest_other_copy_Å": "3.62 to 3.63", "mean_bader_charge_e": -0.52, "work_function_eV": 3.22, "largest_move_of_a_slab_atom_Å": 0.29, "structure_Å": "C -1.65 8.01 2.24; N -0.39 7.71 1.56; C 0.63 7.72 2.62; C 3.67 4.47 2.58; N 2.63 4.38 1.55; C 1.38 4.14 2.27; C 4.35 8.02 2.24; N 5.61 7.72 1.56; C 6.64 7.72 2.62; C 9.67 4.47 2.58; N 8.63 4.39 1.55; C 7.38 4.14 2.27"}}, {"copies": 5, "per_nm²": 4.6, "each_further_copy_eV": {"rev-vdW-DF2": 1.36, "r²SCAN+rVV10": 1.51, "optB88-vdW": 1.21, "RPBE": 2.96, "range": "1.75 eV, 99% of their mean size (0.30 eV without RPBE)", "signs": "agree"}, "mean_of_all_copies_eV": {"rev-vdW-DF2": 0.93, "r²SCAN+rVV10": 1.04, "optB88-vdW": 0.82, "RPBE": 2.41}, "in_rev-vdW-DF2": {"copies_by_their_bonds": {"N to 2 Mo": 4, "N to 1 Mo": 1}, "bonds_to_the_slab_Å": {"N–Mo": "2.02 to 2.40"}, "to_the_nearest_other_copy_Å": "3.21 to 3.53", "mean_bader_charge_e": -0.5, "work_function_eV": 3.14, "largest_move_of_a_slab_atom_Å": 0.28, "structure_Å": "C 7.62 2.48 2.62; N 7.65 3.46 1.52; C 7.82 4.79 2.08; C 1.51 4.51 2.35; N 0.28 4.45 1.58; C -0.80 4.40 2.58; C 4.71 7.73 2.26; N 4.61 6.44 1.57; C 4.57 5.44 2.65; C -3.75 8.05 2.77; N -3.08 9.02 1.92; C -2.42 9.98 2.78; C 1.17 8.30 2.61; N 1.32 9.35 1.59; C 1.21 10.61 2.32"}}, {"copies": 6, "per_nm²": 5.6, "each_further_copy_eV": {"rev-vdW-DF2": 1.97, "r²SCAN+rVV10": 1.92, "optB88-vdW": 1.92, "RPBE": 4.46, "range": "2.54 eV, 99% of their mean size (0.05 eV without RPBE)", "signs": "agree"}, "mean_of_all_copies_eV": {"rev-vdW-DF2": 1.11, "r²SCAN+rVV10": 1.19, "optB88-vdW": 1.0, "RPBE": 2.75}, "in_rev-vdW-DF2": {"copies_by_their_bonds": {"N to 2 Mo": 6}, "bonds_to_the_slab_Å": {"N–Mo": "2.25 to 2.31"}, "to_the_nearest_other_copy_Å": "3.05 to 3.09", "mean_bader_charge_e": -0.52, "work_function_eV": 2.96, "largest_move_of_a_slab_atom_Å": 0.26, "structure_Å": "C 7.57 6.66 2.63; N 7.59 5.67 1.56; C 7.73 4.41 2.27; C 4.61 3.63 2.62; N 4.61 2.64 1.54; C 4.78 1.37 2.23; C 8.56 1.41 2.64; N 9.48 1.40 1.50; C 10.82 1.27 2.07; C -0.69 4.32 2.59; N 0.34 4.40 1.55; C 1.59 4.29 2.29; C 2.36 7.38 2.60; N 3.36 7.42 1.54; C 4.63 7.34 2.25; C -1.29 7.33 2.22; N -1.34 8.60 1.52; C -1.26 9.59 2.60"}}, {"copies": 7, "per_nm²": 6.5, "each_further_copy_eV": {"rev-vdW-DF2": 3.85, "r²SCAN+rVV10": 3.85, "optB88-vdW": 3.85, "RPBE": 5.89, "range": "2.04 eV, 47% of their mean size (0.00 eV without RPBE)", "signs": "agree"}, "mean_of_all_copies_eV": {"rev-vdW-DF2": 1.5, "r²SCAN+rVV10": 1.57, "optB88-vdW": 1.41, "RPBE": 3.2}, "in_rev-vdW-DF2": {"copies_by_their_bonds": {"C to 1 Mo; N to 1 Mo": 2, "N to 1 Mo": 2, "N to 2 Mo": 1, "C to 1 Mo; H to 1 Mo; N to 1 Mo": 1, "H to 1 Mo; N to 2 Mo": 1}, "bonds_to_the_slab_Å": {"C–Mo": "2.52 to 2.56", "H–Mo": "1.95 to 2.17", "N–Mo": "2.05 to 2.32"}, "to_the_nearest_other_copy_Å": "2.90 to 3.05", "mean_bader_charge_e": -0.47, "work_function_eV": 3.05, "largest_move_of_a_slab_atom_Å": 0.37, "structure_Å": "C -2.08 6.00 1.96; N -0.64 6.01 1.80; C 0.00 5.70 3.07; C 3.54 4.41 2.69; N 2.72 3.60 1.82; C 1.83 2.89 2.72; C -0.99 -0.20 2.75; N 0.16 -0.07 1.90; C 1.33 -0.06 2.74; C 4.57 1.37 2.49; N 4.55 0.25 1.57; C 4.51 -0.89 2.48; C 6.45 3.80 1.90; N 6.56 5.21 1.75; C 6.75 5.83 3.05; C 9.14 3.04 3.24; N 9.61 2.86 1.86; C 11.04 2.83 1.91; C 7.25 -1.82 1.97; N 7.50 -0.49 1.47; C 7.68 0.41 2.61"}}, {"copies": 8, "per_nm²": 7.4, "each_further_copy_eV": {"rev-vdW-DF2": 7.76, "r²SCAN+rVV10": 8.11, "optB88-vdW": 7.87, "RPBE": 9.76, "range": "2.00 eV, 24% of their mean size (0.35 eV without RPBE)", "signs": "agree"}, "mean_of_all_copies_eV": {"rev-vdW-DF2": 2.28, "r²SCAN+rVV10": 2.39, "optB88-vdW": 2.22, "RPBE": 4.02}, "in_rev-vdW-DF2": {"copies_by_their_bonds": {"N to 1 Mo": 3, "C to 1 Mo; H to 1 Mo; N to 1 Mo": 3, "C to 1 Mo; H to 1 Mo (×2)": 1, "C to 1 Mo; H to 1 Mo (×2); N to 1 Mo": 1}, "bonds_to_the_slab_Å": {"C–Mo": "2.34 to 2.46", "H–Mo": "1.91 to 2.16", "N–Mo": "1.99 to 2.20"}, "to_the_nearest_other_copy_Å": "2.74 to 2.96", "mean_bader_charge_e": -0.43, "work_function_eV": 3.19, "largest_move_of_a_slab_atom_Å": 0.26, "structure_Å": "C 4.94 9.63 2.66; N 5.69 8.77 1.80; C 6.47 7.93 2.67; C 9.53 3.24 2.12; N 10.73 3.69 2.58; C 10.93 3.50 3.99; C 10.82 6.34 1.88; N 9.43 6.14 1.81; C 8.89 5.84 3.14; C 1.79 2.37 2.58; N 2.84 3.01 1.83; C 3.74 3.53 2.82; C 0.30 8.79 3.13; N 0.68 9.18 1.80; C 2.04 9.48 1.85; C 3.59 6.73 2.77; N 2.82 6.00 1.80; C 1.62 5.58 2.44; C 6.48 3.16 3.27; N 6.43 3.63 1.88; C 6.38 5.05 1.93; C 11.27 1.10 1.83; N 12.12 0.00 2.01; C 12.32 -0.21 3.43"}}], "denser_layers": "The search stopped once further copies bound over 3.5 eV more weakly than a lone one on PET-MAD. Beyond 7 in the cell further copies bind over 3.5 eV more weakly than a lone one in rev-vdW-DF2, so those rows are forced packings. A real layer may saturate well before that.", "lower_structures": ["In rev-vdW-DF2, with 8 in the cell, a start in which two copies came within bonding distance ended 6.97 eV a cell lower, so that layer is at best metastable."], "whether_the_methods_agree_on_further_copies": {"margin_eV": 0.05, "on_each_member's_sign": {"agree": 8, "disagree": 0}, "on_each_pair's_order": {"agree": 22, "disagree": 0, "too_close_to_tell": 6}}, "run_times": ["a search for a fragment's layers with the learned potential PET-MAD (180 atoms): 3,722 s on 16 vCPUs (AMD EPYC).", "anneals by molecular dynamics, and relaxations with a learned potential, and not DFT, 8 runs (117 to 180 atoms): 94 to 154 s each on one shared H100.", "relaxations with a learned potential, and not DFT, 8 runs (117 to 180 atoms): 2 to 3 s each on one shared H100.", "rev-vdW-DF2 relaxation of a slab in our DFT code, 35 runs (108 to 180 atoms): 56 to 1,276 s each on 16 vCPUs (AMD EPYC, Intel Xeon).", "rev-vdW-DF2 single point on a slab in our DFT code, with a search for lower electronic states, 10 runs (108 to 180 atoms): 31 to 1,618 s each on 16 vCPUs (AMD EPYC, Intel Xeon).", "r²SCAN+rVV10 single point on a slab in our DFT code, with a search for lower electronic states, 9 runs (108 to 180 atoms): 227 to 505 s each on 16 vCPUs (AMD EPYC, Intel Xeon).", "optB88-vdW single point on a slab in our DFT code, with a search for lower electronic states, 9 runs (108 to 180 atoms): 82 to 271 s each on 16 vCPUs (AMD EPYC, Intel Xeon).", "RPBE single point on a slab in our DFT code, with a search for lower electronic states, 9 runs (108 to 180 atoms): 72 to 236 s each on 16 vCPUs (AMD EPYC, Intel Xeon)."]}